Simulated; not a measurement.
{"formula": "Sc2TiIn", "space_group": "Cmcm", "property": "altermagnetism and spin splitting", "method": {"name": "r²SCAN", "program": "dft", "known_error": "Its classing of a given order agreed with a second analysis for all 137 antiferromagnets in our tests, so it is as sure as the calculated order and structure."}, "notes": ["In the calculated order, spins are opposed in all of the Ti–Ti pairs at 3.86 Å and in none at 4.76 Å. The real crystal's pattern can be another.", "The remaining notes are on the crystal's structure and ground state.", "r²SCAN can give a metal moments that are too large, or that the real one lacks, and can choose the wrong order."], "structure": {"cell": {"a": 6.617, "b": 10.444, "c": 5.049}, "sites": [["Sc", "8g", 0.2528, 0.1008, 0.25], ["Ti", "4c", 0, 0.8603, 0.25], ["In", "4c", 0, 0.3386, 0.25]], "relaxed_in": "r²SCAN", "starting_structure": "a calculated one from the Open Quantum Materials Database"}, "values": {"is_altermagnet": false, "largest_spin_moment_within_a_sphere_μB": 1.74}, "ground_state": {"method": "r²SCAN", "program": "dft", "energy_above_hull_meV_per_atom": 24, "magnetic_order": "antiferromagnetic"}, "notes_on_the_results": {"notes": ["It isn't an altermagnet, since a translation takes one spin's atoms to the other's, which makes the two spins' bands the same at every k-point. None of the orders that were searched is one."]}}